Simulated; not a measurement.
{"formula": "La2Ir4AlGe3", "space_group": "P-4m2", "property": "plasma frequency and Fermi velocity", "method": {"name": "r²SCAN", "program": "The DFT code and BoltzTraP2 26.3.1", "known_error": "In our tests on 28 metals, its plasma frequencies missed the measured ones by 13% in the median and were mostly too high, most of all in the magnets Fe and FeSn, at 1.7 and 2.6 times the measured."}, "notes": ["BoltzTraP2 interpolated the bands from 126 irreducible k-points. The sums over the Fermi surface are at 300 K, without spin–orbit coupling. The plasma frequency is Drude's, unscreened. All electrons are taken to have one mean free path λ, which isn't calculated. Correlations that make electrons heavier are left out."], "structure": {"cell": {"a": 4.239, "c": 10.389}, "sites": [["La", "2g", 0, 0.5, 0.2519], ["Ir", "1a", 0, 0, 0], ["Ir", "1b", 0.5, 0.5, 0], ["Ir", "2g", 0, 0.5, 0.632], ["Al", "1c", 0.5, 0.5, 0.5], ["Ge", "1d", 0, 0, 0.5], ["Ge", "2g", 0, 0.5, 0.872]], "relaxed_in": "r²SCAN", "starting_structure": "a calculated one from the Alexandria database"}, "values": {"plasma_frequency_eV": 3.77, "rms_fermi_velocity_1e5_m_per_s": 3.97, "resistivity_times_mean_free_path_1e-16_ohm_m2": 15.0, "lowest_plasma_frequency_eV": 2.71, "highest_plasma_frequency_eV": 4.2, "resistivity_times_mean_free_path_along_best_axis_1e-16_ohm_m2": 12.4, "resistivity_times_mean_free_path_along_worst_axis_1e-16_ohm_m2": 25.9}, "ground_state": {"method": "r²SCAN", "program": "dft", "energy_above_hull_meV_per_atom": 27, "magnetic_order": "none"}, "notes_on_the_results": {"notes": ["The plasma frequency is 4.20 eV in the ab plane and 2.71 along c, with a root mean square of 3.77. On their own k-mesh, these sums have 0.64 states per eV and atom at the Fermi level.", "The resistivity times λ is 12.4 × 10⁻¹⁶ Ω m² in the ab plane and 25.9 along c, with a harmonic mean of 15.0."]}, "run_times": {"this_property": ["r²SCAN single point with band energies (10 atoms, 256 k-points, bands at 50 k-points): 24 s on 4 vCPUs (AMD EPYC).", "r²SCAN single point with band energies, 2 runs (10 atoms, 256 k-points): 15 s (bands at 126 k-points) and 25 s (bands at 320 k-points) on 16 vCPUs (AMD EPYC).", "BoltzTraP2, band interpolation and Boltzmann transport, 2 runs (10 atoms, 7 bands): 3 s (50 irreducible k-points) and 3 s (126 irreducible k-points) on 4 vCPUs (AMD EPYC).", "Together these used 13 vCPU-minutes."]}}